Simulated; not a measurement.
{"formula": "Cs2Li2CeSe4", "space_group": "C2/m", "property": "Bader charges", "method": {"name": "r²SCAN+rVV10, with Bader's analysis of the density", "program": "our DFT code", "known_error": "In our tests on over 100 crystals, our DFT code's and VASP's mean charges of an element differed by 0.01 e in the median, and by about 0.3 e at most, in perchlorates, where our DFT code's match a calculation with all the electrons."}, "notes": ["Sites are numbered by element in the order of the structure's list, and are given only where an element's atoms differ by 0.05 e or more.", "A Bader charge is not an oxidation state: in a salt it's usually smaller, and in an alloy it also counts how the atoms share the space.", "Our own script averages the atoms' charges, and gives any maximum of the density on a bond between two like atoms of a non-metal or metalloid to those atoms.", "The remaining notes are on the crystal's structure and ground state.", "r²SCAN leaves the 4f electron of trivalent Ce at the Fermi level, which can make an insulator a metal. A partly filled 4f shell has several states in r²SCAN, and a calculation can end in one that is up to 0.1 eV per atom above the lowest."], "caution": "The crystal's structure or ground state is in some doubt; see the notes after the results.", "structure": {"cell": {"a": 15.66, "b": 4.34, "c": 8.169, "beta": 108.72}, "sites": [["Cs", "4i", 0.1392, 0, 0.5629], ["Li", "4i", 0.3196, 0, 0.0138], ["Ce", "2a", 0, 0, 0], ["Se", "4i", 0.1908, 0, 0.1524], ["Se", "4i", 0.4829, 0, 0.2217]], "relaxed_in": "r²SCAN+rVV10", "starting_structure": "a calculated one from the Alexandria database"}, "values": {"mean_charges_e": {"Cs": 0.78, "Li": 0.87, "Ce": 1.86, "Se": -1.29}, "charges_of_unlike_sites_e": {"Se1": -1.38, "Se2": -1.2}, "mean_basin_volumes_Å3": {"Cs": 37.9, "Li": 3.7, "Ce": 19.7, "Se": 40.0}}, "ground_state": {"method": "r²SCAN+rVV10", "program": "our DFT code", "energy_above_hull_meV_per_atom": 0, "magnetic_order": "none"}, "notes_on_the_results": {"notes": ["The remaining notes are on the crystal's structure and ground state.", "At its size, the gap in r²SCAN+rVV10 is typically 20 to 40% too narrow, by our tests, and can be under half the real one.", "Its Ce comes out tetravalent, with no moment, which is doubtful in a compound without N, O, F or Cl: in our tests Ce was trivalent in all 30 such compounds that had a gap and a measured structure, though most of their formulas ask for that. So the real crystal, if it exists, may have moments on Ce, and then a narrower gap or none, whatever the method's usual error."]}, "run_times": {"this_property": ["Our DFT code, r²SCAN+rVV10 single point with Bader charges (9 atoms, 160 k-points): 74 s on 4 vCPUs (Intel Xeon)."]}}